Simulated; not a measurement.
{"property": "formation energy and charge levels of a defect in a 2D semiconductor or insulator", "host": "monolayer SnSe₂ (1T)", "formula": "SnSe2", "defect": "Bi on a site of Se", "symbol": "Bi_Se", "series": ["Atoms on a site of Se, in monolayer SnSe₂, with what is put in changing", "Monolayers with Bi on the site of an anion, with the host changing"], "method": "Plane-wave PAW DFT in our DFT code, on a free-standing monolayer that repeats only in its plane, with no symmetry and no vibrations. r²SCAN+rVV10 made 68 rough relaxations in a cell of 36 sites at one k-point, from different sites, remade bonds, random moves and net spins, and from the lowest neutral shapes among 120 relaxations in a learned potential. The search had no starts from the learned potential PET-MAD. In 3,051 other cases its starts gave a neutral form over 0.1 eV (4% of a typical gap) below the other first starts' in 1.0%, and such a form of another defect in 2.4%. That test covered only neutral states. r²SCAN+rVV10 relaxed the lowest few at each charge in the main cell of 108 sites at Γ, and HSE06, which has no dispersion here, relaxed the lowest few of those, and each charge's shape at the next. r²SCAN+rVV10 also tried HSE06's lowest. rev-vdW-DF2 relaxed only r²SCAN+rVV10's lowest, or failing that HSE06's. Each of these three functionals has its own lattice, which is held. Forces were brought under 0.025 eV/Å. The charges from −2 to +2 were tried. The screened hybrid is a single point on HSE06's structure. It is r²SCAN with a share of exact exchange that follows the sheet's calculated screening, from 10% at short range to 100% at long range. Spin–orbit coupling is only in the values that name it, which are single points with any moment along the normal. Each listed charge's lowest state in the main cell was tested by our DFT code's search for lower electronic states. A charged cell is corrected to a lone defect by our own form of the dielectric-slab correction (after Komsa and others, Phys. Rev. X 4, 031044), with r²SCAN+rVV10's static polarisabilities and the far atoms' potentials.", "lab_check_and_known_error": "This kind missed its lab check for levels, sites and ionisation energies, and passed it for the type of doping. The levels were measured by tunnelling in Mo and W dichalcogenides on substrates, while these sheets are free, and are themselves uncertain by 0.1 to 0.35 eV. With spin–orbit shifts added, HSE06's one-electron levels missed 21 measured depths by 0.30 eV on average (14% of the gap, against a mark of 10%), mostly by being shallower, and ordered 87% of clearly different pairs rightly. Its charge transition levels missed 12 by 0.29 eV (15%), the screened hybrid's by 0.27 (14%), and both ordered only 55% rightly. HSE06 had the measured type of doping in 24 of 26 cases, and the site, shape or spin in 10 of 14, some of them measured on thicker crystals, and two hosts' ionisation energies missed by 3% on average. Before doubtful measurements were set aside those were 25 of 29, 10 of 15 and, for three hosts, 6%. No formation energy was checked against a measurement. In r²SCAN+rVV10, and mostly in Mo and W dichalcogenides, a cell about twice as large moved formation energies and levels by 0.02 eV on average (under 1% of the mean energy or gap), though a shallow carrier's can move by 0.2. In that functional VASP repeated 49 formation energies to 0.02 eV on average (0.7% of their mean size), and 99 levels to under 0.01 eV (0.3% of the gap). In 59 cases from across this kind, a search with three times the starts found an HSE06 state that was over 0.1 eV lower (4% of a typical gap) at 10 of 195 charges, by up to 0.85 eV, though at none in a Mo or W dichalcogenide.", "definitions": "A defect counts as named while its guests stay near their sites and no other atom leaves its own by most of a bond. Other defects of the same atoms, such as swaps, weren't searched in full. Charge transition levels are thermodynamic, between the lowest shapes and spins found at each charge, and include the weakly screened energy of charging a sheet in vacuum. Of the band gaps, only the screened hybrid's and G₀W₀'s have that energy too, so a level just beyond another method's edge (a negative depth) can be inside a free sheet's gap. The screened hybrid's depths can be a few tenths of an eV too large, as its gap is mostly wider than G₀W₀'s and lacks spin–orbit coupling. A substrate or a dielectric would narrow the gap, and make donors and acceptors shallower. A carrier spreads over the cell if its mean weight on the outer half of the atoms is over 60% of that on all. A charge that is only such a carrier isn't counted, and a method that doesn't hold a charge has no value for its levels. A defect that is positive at mid-gap acts as a donor, and one that is negative as an acceptor, while a neutral one may still be a deep trap. There two charges are given where a level lies within 0.1 eV, and a neutral defect's spread carrier counts as given up. The screening length is 2π times the in-plane polarisability. One-electron levels are Kohn–Sham eigenvalues above that method's valence band, aligned by the far atoms with no charge correction. They're among the ten bands on either side of the last filled one, less those that spread over the cell. Without spin or spin–orbit coupling each holds two electrons. HSE06's solid reservoirs have r²SCAN+rVV10's cells, which are scaled to its own minimum unless they hold layers, chains or molecules. In a limit that is rich in one of the host's elements, the monolayer sets the other's, and no further compound is considered. A method in which the monolayer is unstable against its elements has no such limits. Heights count from the bent sheet, and nearest atoms are in Å from the defect's middle, with z along the normal. Moments are Hirshfeld's. A small v is a vacancy.", "notes": ["At the charge +2 the atoms ended as another defect than HSE06's, or didn't settle, in rev-vdW-DF2, so those values are left out.", "At the charge -2, r²SCAN+rVV10 didn't hold a further electron at the defect.", "In HSE06 the charge -1 is stable over less than 0.15 eV, which is within the method's error."], "host_values": {"lattice_constants_Å": {"HSE06": [3.823], "r²SCAN+rVV10": [3.815], "rev-vdW-DF2": [3.848]}, "bonds_in_HSE06_Å": {"Sn–Se": [2.7]}, "band_gap_eV": {"HSE06": 1.52, "screened hybrid": 2.36, "r²SCAN+rVV10": 1.1, "rev-vdW-DF2": 0.71, "r²SCAN+rVV10 with spin–orbit coupling": 1.08, "G₀W₀ from r²SCAN, on HSE06's structure": 2.19}, "valence_band_from_the_vacuum_eV": {"HSE06": -6.58, "screened hybrid": -7.05, "r²SCAN+rVV10": -6.34, "rev-vdW-DF2": -6.17, "r²SCAN+rVV10 with spin–orbit coupling": -6.29}, "static_screening_length_in_r²SCAN+rVV10_Å": 57.8, "carriers_trapped_by_the_perfect_sheet": {"about": "In the same cells and methods, the sheet with no defect was searched for a pair of holes or of electrons that traps itself, from joined atoms and broken bonds, and in HSE06 for a single carrier, from a few distortions. A positive depth means that they are lower trapped than in the band, and a negative one that the state is metastable. No barrier to trapping was calculated, and none of this was checked against a measurement.", "states": [{"carriers": "two holes", "structure_in_HSE06": "Of the host's atoms, these have drawn together: Se–Se from 3.82 to 2.39 Å. Of the host's atoms, these have drawn apart: Se–Sn from 2.70 to 3.85 Å (×2). The sheet bends by 0.2 Å across the cell.", "transition": "(+2/0)", "above_the_valence_band_eV": {"HSE06": -0.08, "screened hybrid": 0.24, "r²SCAN+rVV10": -0.44}}]}, "formation_energy_eV_per_formula_unit": {"HSE06": -1.22, "r²SCAN+rVV10": -1.11, "rev-vdW-DF2": -0.81}}, "formation_energy_when_neutral_eV": {"caution": "Some of these results are doubtful; see the notes after them.", "from solid Bi (R-3m) and solid Se (P3_121)": {"HSE06": 1.6, "r²SCAN+rVV10": 1.66, "rev-vdW-DF2": 0.83}, "on the two limits": "They are lower bounds, since a guest's own compounds with the host's elements may form first, which can raise them by several eV.", "Sn-rich, with Bi from solid Bi (R-3m)": {"HSE06": 0.99, "r²SCAN+rVV10": 1.11, "rev-vdW-DF2": 0.43}, "Se-rich, with Bi from solid Bi (R-3m)": {"HSE06": 1.6, "r²SCAN+rVV10": 1.66, "rev-vdW-DF2": 0.83}, "notes_on_the_results": {"caution": ["A carrier spreads over the cell, so this value depends on the cell's size. In r²SCAN+rVV10 it moves by +0.24 eV from Γ to the zone's boundary."]}}, "charge_with_the_Fermi_level_at_mid_gap": {"HSE06": "+1", "screened hybrid": "+1", "r²SCAN+rVV10": "+1", "rev-vdW-DF2": "+1"}, "charges_stable_within_the_gap": {"HSE06": [1, 0, -1], "screened hybrid": [1, 0, -1]}, "charge_transition_levels": [{"transition": "(+2/+1)", "caution": "Some of these results are doubtful; see the notes after them.", "from_the_vacuum_eV": {"HSE06": -7.04, "screened hybrid": -7.05, "r²SCAN+rVV10": -7.0, "r²SCAN+rVV10 with spin–orbit coupling": -6.8}, "above_the_valence_band_eV": {"HSE06": -0.47, "screened hybrid": 0.0, "r²SCAN+rVV10": -0.67, "r²SCAN+rVV10 with spin–orbit coupling": -0.5}, "below_the_conduction_band_eV": {"HSE06": 1.99, "screened hybrid": 2.36, "r²SCAN+rVV10": 1.77, "r²SCAN+rVV10 with spin–orbit coupling": 1.58}, "notes_on_the_results": {"caution": ["In HSE06 and the screened hybrid the perfect sheet's own level for trapped holes is deeper than this one or within 0.2 eV of it, so in this step the defect holds them little better, if at all. At the charge +2 the same atoms were 0.6 eV lower as another defect, in HSE06, which isn't counted."]}}, {"transition": "(+1/0)", "caution": "Some of these results are doubtful; see the notes after them.", "from_the_vacuum_eV": {"HSE06": -5.4, "screened hybrid": -5.43, "r²SCAN+rVV10": -5.56, "rev-vdW-DF2": -5.77, "r²SCAN+rVV10 with spin–orbit coupling": -5.55}, "above_the_valence_band_eV": {"HSE06": 1.17, "screened hybrid": 1.62, "r²SCAN+rVV10": 0.78, "rev-vdW-DF2": 0.4, "r²SCAN+rVV10 with spin–orbit coupling": 0.75}, "below_the_conduction_band_eV": {"HSE06": 0.35, "screened hybrid": 0.74, "r²SCAN+rVV10": 0.33, "rev-vdW-DF2": 0.31, "r²SCAN+rVV10 with spin–orbit coupling": 0.33}, "notes_on_the_results": {"caution": ["A carrier spreads over the cell, so this is a shallow, band-like level whose depth is mostly set by the cell's size, above all in the screened hybrid. In r²SCAN+rVV10 it moves by +0.14 eV from Γ to the zone's boundary."]}}, {"transition": "(0/-1)", "caution": "Some of these results are doubtful; see the notes after them.", "from_the_vacuum_eV": {"HSE06": -5.14, "screened hybrid": -5.23, "r²SCAN+rVV10": -5.11, "rev-vdW-DF2": -5.23, "r²SCAN+rVV10 with spin–orbit coupling": -5.11}, "above_the_valence_band_eV": {"HSE06": 1.44, "screened hybrid": 1.82, "r²SCAN+rVV10": 1.23, "rev-vdW-DF2": 0.94, "r²SCAN+rVV10 with spin–orbit coupling": 1.19}, "below_the_conduction_band_eV": {"HSE06": 0.08, "screened hybrid": 0.54, "r²SCAN+rVV10": -0.12, "rev-vdW-DF2": -0.23, "r²SCAN+rVV10 with spin–orbit coupling": -0.11}, "notes_on_the_results": {"caution": ["A carrier spreads over the cell at one of the two charges, so this value depends on the cell's size. In r²SCAN+rVV10 it moves by -0.12 eV from Γ to the zone's boundary."]}}], "agreement_of_the_methods": "HSE06, r²SCAN+rVV10 and rev-vdW-DF2 agree on the sign of the formation energy from the elements, and span 0.83 eV, or 50% of the largest. HSE06, screened hybrid, r²SCAN+rVV10 and rev-vdW-DF2 agree on its charge at mid-gap. From the vacuum, the 3 functionals' (+2/+1) levels span 0.05 eV, or 3% of HSE06's gap. From the vacuum, the 4 functionals' (+1/0) levels span 0.37 eV, or 24% of HSE06's gap. From the vacuum, the 4 functionals' (0/-1) levels span 0.12 eV, or 8% of HSE06's gap.", "states": [{"charge": 2, "method": "HSE06", "net_spin_μB": 1, "structure": "One Bi lies 0.97 Å outwards and 0.79 Å sideways from a site of Se, with 1 Se at 2.70 Å and 1 Sn at 2.99 Å. From it, that site's other neighbours are 2 Sn at 3.62 and 4.30 Å. Of the host's atoms, these have drawn apart: Se–Sn from 2.70 to 3.66 Å. The sheet bends by 0.3 Å across the cell.", "largest_moments_μB": ["Bi 0.69", "Se 0.06"], "Bader_charges_e": ["Bi +0.48"], "one_electron_levels_in_the_gap_eV": {"HSE06": ["0.43: up, filled, 49% on Se, 40% on Bi, 10% on Sn", "0.08: down, filled, 66% on Se, 21% on Bi, 14% on Sn"], "r²SCAN+rVV10 with spin–orbit coupling": ["0.41: filled", "0.90: empty"]}, "charge_correction_eV": 2.28, "nearest_atoms": ["Bi -0.34 -0.19 2.50", "Sn 0.35 -2.01 0.24", "Se -2.89 0.16 1.70", "Sn 2.48 1.38 -0.33", "Sn -1.74 1.37 -0.45", "Se -1.62 -3.32 1.78", "Se 2.20 3.39 1.36", "Se 2.20 -0.95 -1.47", "Se 4.08 0.27 1.52", "Se -1.55 3.41 1.28", "Se -1.55 -1.01 -1.53", "Se 2.32 -3.14 1.74", "Se 0.37 2.32 -1.74"]}, {"charge": 1, "method": "HSE06", "net_spin_μB": 0, "structure": "One Bi lies 0.43 Å beyond the sheet's outer plane of atoms, with 2 Se at 2.69 and 2.73 Å and 1 Sn at 2.87 Å. A site of Se is empty, and around it Sn–Sn is 3.81, 4.05 and 4.12 Å, against 3.82 Å in the perfect sheet. Of the host's atoms, these have drawn apart: Se–Sn from 2.70 to 3.70 Å and Se–Sn from 2.70 to 3.74 Å. The sheet bends by 0.3 Å across the cell.", "Bader_charges_e": ["Bi +0.68"], "one_electron_levels_in_the_gap_eV": {"HSE06": ["0.48: filled, 70% on Se, 27% on Sn"], "r²SCAN+rVV10 with spin–orbit coupling": ["0.41 (×2): filled"]}, "charge_correction_eV": 0.6, "nearest_atoms": ["Bi 0.75 0.44 1.83", "Sn -0.70 -2.57 0.35", "Se 3.25 -0.56 1.76", "Se 1.14 3.14 1.65", "Sn 1.06 0.52 -1.02", "Sn -2.96 0.74 -0.60", "Se -2.53 2.58 1.23", "Se -4.54 -0.32 1.34", "Se -2.82 -3.74 1.70", "Se -2.68 -1.54 -1.68", "Se 1.39 -3.87 1.74"], "next_states_found": [{"higher_by_eV": {"HSE06": 0.51}, "net_spin_μB": 2, "structure": "One Bi lies 0.56 Å beyond the sheet's outer plane of atoms, with 2 Se at 2.67 and 2.70 Å and 1 Sn at 2.88 Å. A site of Se is empty, and around it Sn–Sn is 3.85, 4.00 and 4.15 Å, against 3.82 Å in the perfect sheet. Of the host's atoms, these have drawn apart: Se–Sn from 2.70 to 3.67 Å and Se–Sn from 2.70 to 3.68 Å. The sheet bends by 0.2 Å across the cell."}]}, {"charge": 0, "method": "HSE06", "net_spin_μB": 1, "structure": "One Bi lies 0.42 Å beyond the sheet's outer plane of atoms, with 2 Se at 2.68 and 2.75 Å and 1 Sn at 2.87 Å. A site of Se is empty, and around it Sn–Sn is 3.80, 4.05 and 4.10 Å, against 3.82 Å in the perfect sheet. Of the host's atoms, these have drawn apart: Se–Sn from 2.70 to 3.71 Å and Se–Sn from 2.70 to 3.72 Å. The sheet bends by 0.3 Å across the cell.", "Bader_charges_e": ["Bi +0.65"], "electrons_spread_over_the_cell": 1, "one_electron_levels_in_the_gap_eV": {"HSE06": ["0.46: up, filled, 70% on Se, 27% on Sn", "0.47: down, filled, 70% on Se, 27% on Sn"], "r²SCAN+rVV10 with spin–orbit coupling": ["0.41 (×2): filled"]}, "nearest_atoms": ["Bi -0.75 0.43 1.81", "Sn 0.70 -2.55 0.33", "Se -3.24 -0.56 1.76", "Se -1.13 3.14 1.62", "Sn -1.06 0.54 -1.04", "Sn 2.95 0.75 -0.60", "Se 2.56 2.65 1.22", "Se 4.54 -0.31 1.35", "Se 2.81 -3.72 1.70", "Se 2.69 -1.55 -1.68", "Se -1.39 -3.83 1.73"], "next_states_found": [{"higher_by_eV": {"HSE06": 0.42}, "net_spin_μB": 1, "structure": "One Bi lies 0.46 Å outwards from a site of Se, with 3 Sn at 2.93 (×2) and 3.24 Å."}]}, {"charge": -1, "method": "HSE06", "net_spin_μB": 0, "structure": "One Bi lies 0.23 Å beyond the sheet's outer plane of atoms, with 2 Se at 2.76 Å and 1 Sn at 2.85 Å. A site of Se is empty, and around it Sn–Sn is 3.60 and 3.85 (×2) Å, against 3.82 Å in the perfect sheet. Of the host's atoms, these have drawn apart: Se–Sn from 2.70 to 3.76 Å (×2). The sheet bends by 0.2 Å across the cell.", "Bader_charges_e": ["Bi +0.62"], "one_electron_levels_in_the_gap_eV": {"HSE06": ["0.62: filled, 71% on Se, 25% on Sn", "0.77: filled, 70% on Se, 29% on Sn"], "r²SCAN+rVV10 with spin–orbit coupling": ["0.54 (×2): filled", "0.69 (×2): filled"]}, "charge_correction_eV": 0.5, "nearest_atoms": ["Bi -0.69 0.40 1.59", "Sn 0.74 -2.51 0.01", "Sn 2.54 0.61 0.00", "Se -1.15 3.11 1.61", "Se -3.27 -0.56 1.61", "Sn -1.11 0.64 -1.22", "Se 4.57 -0.45 1.63", "Se 2.67 -3.73 1.63", "Se 2.56 3.16 1.56", "Se -1.45 -3.79 1.56", "Se 2.78 -1.60 -1.70"], "next_states_found": [{"higher_by_eV": {"HSE06": 0.07}, "net_spin_μB": 0, "structure": "One Bi lies 0.37 Å outwards from a site of Se, with 3 Sn at 2.91 Å."}]}], "lowest_neutral_shapes_of_the_search": [{"method": "r²SCAN+rVV10, roughly, in the small cell", "above_the_lowest_eV": 0.0, "net_spin_μB": 1, "structure": "One Bi lies 0.42 Å outwards from a site of Se, with 3 Sn at 2.94 (×2) and 3.18 Å."}, {"method": "r²SCAN+rVV10, roughly, in the small cell", "above_the_lowest_eV": 0.02, "net_spin_μB": 1, "structure": "One Bi lies 0.27 Å beyond the sheet's outer plane of atoms, in a hollow, with 2 Se at 2.73 and 2.80 Å and 1 Sn at 2.86 Å. A site of Se is empty, and around it Sn–Sn is 3.75, 3.80 and 3.84 Å, against 3.82 Å in the perfect sheet. Of the host's atoms, these have drawn apart: Se–Sn from 2.71 to 3.72 Å and Se–Sn from 2.71 to 3.74 Å. The sheet bends by 0.2 Å across the cell."}], "run_times": ["r²SCAN+rVV10 single point in our DFT code (36 atoms): 18 s on 4 vCPUs (AMD EPYC).", "r²SCAN+rVV10 rough relaxations of the search, up to eight in turn, in our DFT code, 16 runs (36 atoms): 63 to 1,255 s each on 4 vCPUs (AMD EPYC 9755).", "relaxations with a learned potential, and not DFT (36 atoms): 5 s on one shared H100.", "r²SCAN+rVV10 single point in our DFT code, 6 runs (108 atoms): 45 to 210 s each on 16 vCPUs (AMD EPYC, AMD EPYC 9755).", "r²SCAN+rVV10 relaxation in our DFT code, 13 runs (108 atoms): 219 to 1,234 s each on 16 vCPUs (AMD EPYC 9755, Intel Xeon 6975P-C).", "HSE06 single point in our DFT code (108 atoms): 14 s on one H200.", "HSE06 relaxation in our DFT code, 12 runs (108 atoms): 16 to 29 s each on one H100.", "HSE06 search for a lower electronic state in our DFT code, 5 runs (108 atoms): 34 to 54 s each on one H100.", "r²SCAN+rVV10 search for a lower electronic state in our DFT code, 5 runs (108 atoms): 339 to 599 s each on 16 vCPUs (AMD EPYC 9755, Intel Xeon 6975P-C).", "screened hybrid single point in our DFT code (108 atoms): 36 s on one H200.", "screened hybrid single point with a search for a lower electronic state in our DFT code, 4 runs (108 atoms): 53 to 121 s each on one H100.", "rev-vdW-DF2 single point in our DFT code (108 atoms): 47 s on 16 vCPUs (AMD EPYC).", "rev-vdW-DF2 relaxation with a search for a lower electronic state in our DFT code, 4 runs (108 atoms): 125 to 960 s each on 16 vCPUs (AMD EPYC 9755, Intel Xeon 6975P-C).", "r²SCAN+rVV10 spin–orbit single point in our DFT code (108 atoms): 14 s on one H200.", "r²SCAN+rVV10 spin–orbit single point with a search for a lower electronic state in our DFT code, 4 runs (108 atoms): 15 to 39 s each on one H100."]}